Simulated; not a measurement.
{"formula": "(C6H12N10)Cl2", "space_group": "P-1", "property": "orbital make-up of the electronic states", "method": {"name": "r²SCAN+rVV10, with Löwdin's projections of the states", "program": "our DFT code", "known_error": "In our tests on 61 crystals, our DFT code and VASP agreed within 0.05 eV on a centre and 1 point on a share nine times in ten, but another choice of orbitals often changes a share by 10 to 60% of itself, and typically moves a centre by 0.1 eV, or by 0.3 for an early metal's d and 0.7 for a metal's p."}, "notes": ["Our DFT code projects the states on free atoms' orbitals, made orthogonal by Löwdin's method, and our own script averages over energy, so counts and shares are approximate.", "A shell's centre is the mean energy of the middle 80% of its filled states, over all its element's atoms, and its marks are the means around their 10% and 90% points. Its count includes its share of the bonds, so a formally empty shell has one too.", "Energies are from the valence-band top, and states are counted down to −12 eV. A shell may have gaps between its marks, so its centre is a mean and needn't be a level. Weight in a distant band can pull a mark far out, and the centre too.", "The shares of the highest filled and the lowest empty state are means over any states that are degenerate with them. Those within 0.3 eV can differ, since a flatter band nearby can outweigh that state.", "The rest of the states lies in shells that aren't named, such as most elements' outer s, or in no orbital, as between the atoms.", "The remaining notes are on the crystal's structure and ground state.", "In a crystal of molecules, the gap in r²SCAN+rVV10 was typically 35 to 45% narrower than by G₀W₀ in our tests."], "caution": "Some of these results are doubtful; see the notes after them.", "values": {"filled_shells": {"C 2p": {"electrons_per_atom": 2.3, "centre_eV": -6.03, "lower_mark_eV": -10.3, "upper_mark_eV": -1.8}, "H 1s": {"electrons_per_atom": 0.5, "centre_eV": -7.57, "lower_mark_eV": -10.6, "upper_mark_eV": -3.8}, "N 2p": {"electrons_per_atom": 3.6, "centre_eV": -5.71, "lower_mark_eV": -10.4, "upper_mark_eV": -1.1}, "Cl 3p": {"electrons_per_atom": 5.7, "centre_eV": -1.44, "lower_mark_eV": -2.0, "upper_mark_eV": -1.1}}, "shares_within_0.3_eV_of_the_valence_band_top_percent": {"N 2p": 69, "C 2p": 28, "Cl 3p": 2, "the rest": 1}, "shares_within_0.3_eV_of_the_conduction_band_bottom_percent": {"C 2p": 55, "N 2p": 40, "H 1s": 1, "Cl 3p": 1, "the rest": 3}, "shares_of_the_highest_filled_state_percent": {"N 2p": 75, "C 2p": 23, "Cl 3p": 1, "the rest": 1}, "shares_of_the_lowest_empty_state_percent": {"C 2p": 56, "N 2p": 38, "H 1s": 1, "Cl 3p": 1, "the rest": 4}}, "structure": {"cell": {"a": 6.079, "b": 7.074, "c": 7.462, "alpha": 70.4, "beta": 82.5, "gamma": 86.38}, "sites": [["C", "2i", 0.0546, 0.2016, 0.2181], ["C", "2i", 0.2431, 0.64, 0.9063], ["C", "2i", 0.447, 0.5258, 0.9212], ["H", "2i", 0.1687, 0.1448, 0.957], ["H", "2i", 0.1993, 0.1578, 0.459], ["H", "2i", 0.1779, 0.486, 0.6203], ["H", "2i", 0.3087, 0.7005, 0.5009], ["H", "2i", 0.3419, 0.0495, 0.2967], ["H", "2i", 0.4881, 0.5215, 0.1998], ["N", "2i", 0.0468, 0.1929, 0.0429], ["N", "2i", 0.1298, 0.6931, 0.7455], ["N", "2i", 0.1348, 0.7073, 0.0371], ["N", "2i", 0.1654, 0.6388, 0.5814], ["N", "2i", 0.2068, 0.1278, 0.3339], ["Cl", "2i", 0.3756, 0.1545, 0.7069]], "relaxed_in": "r²SCAN+rVV10", "starting_structure": "a measured one from the Crystallography Open Database"}, "ground_state": {"method": "r²SCAN+rVV10", "program": "our DFT code", "energy_above_hull_meV_per_atom": 225, "magnetic_order": "none"}, "notes_on_the_results": {"notes": ["What a shell has below the lowest energy that is counted, as in the 2s bands of N, O and F, is left out, so its count can be short. That limit may run through a band here, so the marks and centres of C 2p, H 1s and N 2p may depend on it."]}, "run_times": {"this_property": ["Our DFT code, r²SCAN+rVV10 single point with density of states (30 atoms, 4×4×4 k-mesh, 648-point k-mesh for the density of states): 48 s on 16 vCPUs (AMD EPYC)."]}}